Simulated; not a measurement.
{"formula": "CsTa3O6(SeO3)2", "space_group": "P-3m1", "property": "relaxed structure and ground state", "method": {"name": "revPBE+D3", "program": "dft", "in_general": "The crystal is relaxed with density functional theory in a plane-wave PAW code, using revPBE+D3, with spin. That is revPBE, a GGA functional, with the D3(BJ) correction for dispersion forces. DFT starts from a learned potential's guess (PET-MAD or PET-OMat) where that lies near the starting structure, and from the starting structure too where the guess goes far. A few collinear magnetic orders are tried wherever a moment survives, and the relaxation keeps the starting symmetry unless such an order lowers it. All this is at 0 K, for perfectly ordered crystals, without zero-point energy, spin–orbit coupling or a Hubbard U."}, "structure": {"cell": {"a": 5.585, "c": 10.723}, "sites": [["Cs", "1a", 0, 0, 0], ["Ta", "1b", 0, 0, 0.5], ["Ta", "2d", "1/3", "2/3", 0.3018], ["Se", "2d", "1/3", "2/3", 0.7496], ["O", "6i", 0.166, 0.834, 0.3922], ["O", "6i", 0.4932, 0.5068, 0.8241]], "relaxed_in": "revPBE+D3", "starting_structure": "a measured one from the Crystallography Open Database", "before_relaxation": {"space_group": "P-3m1", "cell": {"a": 5.515, "c": 10.571}, "sites": [["Cs", "1a", 0, 0, 0], ["Ta", "1b", 0, 0, 0.5], ["Ta", "2d", "1/3", "2/3", 0.3004], ["Se", "2d", "1/3", "2/3", 0.7527], ["O", "6i", 0.166, 0.834, 0.3913], ["O", "6i", 0.4934, 0.5066, 0.8253]]}}, "values": {"volume_Å3_per_atom": 16.09, "density_g_per_cm3": 5.88, "formation_energy_eV_per_atom": -2.048, "band_gap_eV": 2.69, "least_direct_gap_eV": 2.69, "magnetic_order": "none"}, "measured": ["Measured at an unlisted temperature: a = 5.515 Å and c = 10.571 Å (Cao et al., Inorganic Chemistry, 2015; COD 4343180). The relaxed volume is 4.0% larger. In the measured cell, the relaxed fractional coordinates put every atom within 0.04 Å of its measured place."], "notes_on_the_results": {"notes": ["Relaxed CsTa₃O₆(SeO₃)₂: space group P-3m1, 18 atoms in the primitive cell, 16.09 Å³ per atom, 5.88 g/cm³", "Neighbours: Cs has 12 O at 3.37 Å. Ta1 has 6 O at 1.98 Å [TaO₆ octahedron]. Ta2 has 6 O (3 at 1.89 and 3 at 2.15 Å) [TaO₆ octahedron, uneven bonds, angles 85 to 96°]. Se has 3 O at 1.74 Å [SeO₃ trigonal pyramid]. O1 has 2 Ta at 1.89 and 1.98 Å (175° apart). O2 has 1 Se at 1.74 Å, 1 Ta at 2.15 Å (Se–O–Ta 114°) and 2 Cs at 3.37 Å. The shortest Ta–Ta distance is 3.86 Å.", "Formation energy: −2.048 eV per atom, from bcc Cs (space group Im-3m), bcc Ta (space group Im-3m), trigonal Se (space group P3_121) and O₂ molecules.", "Magnetism: no moments survive from a start with parallel spins.", "Band gap (revPBE+D3): 2.69 eV, direct, at Γ."]}, "run_times": {"this_calculation": ["revPBE+D3 single point, 2 runs (18 atoms): 13 s (48 k-points, spin-polarised) and 15 s (196 k-points) on 4 vCPUs (Intel Xeon).", "revPBE+D3 relaxation (18 atoms, 48 k-points, 7 steps): 13 s on 4 vCPUs (Intel Xeon).", "revPBE+D3 single point with band energies, 2 runs (18 atoms, 36 k-points): 6 s (bands at 3 k-points) and 15 s (bands at 51 k-points) on 4 vCPUs (Intel Xeon).", "s-dftd3, D3 dispersion energies at several volumes (18 atoms): 1 s on 4 vCPUs (Intel Xeon).", "Together these used 4.2 vCPU-minutes."]}}